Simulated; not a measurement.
{"formula": "CsCaF3", "space_group": "Pm-3m", "property": "point defect", "of": {"defect": "Cs vacancy"}, "method": {"name": "HSE06 supercell at one k-point, with the atoms held where r²SCAN left them after a search in PBEsol, and corrected for its size", "program": "VASP 6.6.1, with our DFT code for the band gap and the permittivities, and pydefect 0.10.1 for the correction", "known_error": "This sort of defect wasn't checked systematically, but donors' levels deeper than 0.1 eV were 0.3 eV from measured ones on average, and anion vacancies' 0.5 eV; it binds localised holes less deeply than our study in r²SCAN, by up to 2 eV in the widest gaps."}, "notes": ["Charges from +1 to −1 were calculated, in a supercell of 50 atoms whose images lie 10.1 Å apart. There, at one mean-value k-point, away from Γ, VASP relaxed eight defect structures with PBEsol, and then, with r²SCAN, the best at each charge that the defect held. A relaxation stops, often at its first step in the second functional, once it is predicted to gain under 4 meV more in the first or 8 meV in the second, and that gain is counted. One that runs out of steps may have up to 50 meV left. The size correction (after Kumagai and Oba) uses a static permittivity of 8.1.", "The remaining notes are on the crystal's structure and ground state.", "The gap of a halide in r²SCAN is typically 25 to 35% too narrow, by our tests."], "caution": "Some of these results are doubtful; see the notes after them.", "values": {"host_band_gap_eV": 9.24, "stable_charges": [0, -1], "further_charges_may_be_stable": true, "transition_levels": [{"charges": "0/-1", "above_valence_band_eV": 0.63, "below_conduction_band_eV": 8.61}]}, "structure": {"cell": {"a": 4.517}, "sites": [["Cs", "1a", 0, 0, 0], ["Ca", "1b", 0.5, 0.5, 0.5], ["F", "3c", 0, 0.5, 0.5]], "relaxed_in": "r²SCAN", "starting_structure": "a calculated one from the Materials Project"}, "ground_state": {"method": "r²SCAN", "program": "our DFT code", "energy_above_hull_meV_per_atom": 0, "magnetic_order": "none"}, "notes_on_the_results": {"notes": ["VASP then ran HSE06 on two of the defect's structures and on the perfect cell, with the atoms held. Those are the states that were stable in r²SCAN or might become so, and the hybrid hasn't tested any other charge. The valence-band top is the perfect cell's highest level, moved by r²SCAN's step from its k-point to the true top, and the gap of 9.2 eV is HSE06's by our DFT code.", "As the Fermi level rises through the gap, the defect's charge goes from 0 to −1. (0/−1) lies 0.63 eV above the valence-band top and 8.61 eV below the conduction-band bottom. No positive state was found to be stable in the gap (but no starting structure put a second hole into the first one's distortion).", "Counting from the valence-band top, the study from r²SCAN's energies, in the same gap, has (0/−1) at 1.95 eV. That study's energy at a charge of 0 isn't plain r²SCAN's, whose self-interaction tends to spread a carrier. The trapped hole's energy is taken from its orbital, as calculated in the same structure without that carrier.", "At a charge of −1, its 12 nearest F (at first 3.19 Å away) move about 0.15 Å outwards. At a charge of 0, with one unpaired electron and 98% of the atoms' spin on two F, its 12 nearest F (at first 3.19 Å away) move by up to 0.2 Å outwards and 0.5 Å inwards.", "With self-interaction taken out, the study in r²SCAN traps a hole 1.95 eV from the valence-band top, at a charge of 0. Methods can differ by half an eV or more on such a carrier, even on one structure.", "HSE06 often makes so wide a gap too narrow, by a few tenths of an eV or, in the widest, by over 2 eV, so levels may lie further from one edge or both than is given, and one just inside the true gap may be missed."]}, "run_times": {"this_property": ["Our DFT code, r²SCAN single point (5 atoms, 5×5×5 k-mesh): 4 s on 4 vCPUs (Intel Xeon).", "Our DFT code, HSE06 single point with band energies (5 atoms, 54 k-points, bands at 1 k-point): 6 s on 16 vCPUs (AMD EPYC).", "Our DFT code, r²SCAN single point with band energies (5 atoms, 256 k-points, bands at 4 k-points): 5 s on 4 vCPUs (Intel Xeon).", "Our DFT code, r²SCAN DFPT Γ-point phonons, permittivity and Born charges with their ground state (5 atoms, 5×5×5 k-mesh, further k-points of its own for the field's response): 15 s on 4 vCPUs (AMD EPYC).", "pydefect, finite-size charge corrections, 15 runs: 1 to 3 s each on 4 vCPUs, summing to 27 s.", "Its runs, timed or not, include those on the perfect crystal, and the semilocal search for the defect's structures."]}}